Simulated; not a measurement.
{"formula": "LaCm3(PO4)4", "space_group": "Cm", "property": "refractive index and optical absorption", "method": {"name": "r²SCAN by independent particles, moved to HSE06's gap, without excitons, local fields, phonons or spin–orbit coupling", "program": "dft", "known_error": "We have no test on magnets, and in our tests on 54 other crystals with direct gaps over 1.2 eV, it missed the refractive index measured below the gap by 3% on average."}, "notes": ["Spin–orbit coupling, which is left out, narrows the band gap by an estimated 0.93 eV, and may move the onsets by as much.", "The onsets share the error of HSE06's gap. We have no test on such magnets, and in our tests on four magnetic dioxides of actinides HSE06 missed the measured gap by 0.3 eV on average.", "Coordinates of k are in the reciprocal axes of the conventional cell.", "The remaining notes are on the crystal's structure and ground state.", "Nearly all the compounds of Cm from which the hull is built are copies of like elements' compounds, so a missing competing phase is likelier than usual.", "The gap in r²SCAN is typically 20 to 30% too narrow, by our tests.", "With spin–orbit coupling a gap in r²SCAN is usually too narrow, so it needn't be nearer the real one than the gap without.", "r²SCAN can choose the wrong magnetic order, or give one to a crystal that really has none."], "caution": "The crystal's structure or ground state is in some doubt; see the notes after the results.", "structure": {"cell": {"a": 9.462, "b": 7.115, "c": 9.461, "beta": 97.54}, "sites": [["La", "2a", -0.0003, 0, 0.0006], ["Cm", "2a", 0.1243, 0, 0.6247], ["Cm", "2a", 0.4995, 0, 0.501], ["Cm", "2a", 0.6249, 0, 0.1268], ["P", "2a", 0.252, 0, 0.2526], ["P", "2a", 0.376, 0, 0.8733], ["P", "2a", 0.7472, 0, 0.7489], ["P", "2a", 0.8731, 0, 0.3782], ["O", "2a", 0.2144, 0, 0.8817], ["O", "2a", 0.2421, 0, 0.4143], ["O", "2a", 0.3846, 0, 0.7116], ["O", "2a", 0.414, 0, 0.2431], ["O", "2a", 0.7113, 0, 0.3867], ["O", "2a", 0.7368, 0, 0.9106], ["O", "2a", 0.8816, 0, 0.2164], ["O", "2a", 0.9085, 0, 0.7381], ["O", "4b", 0.1709, 0.3286, 0.6729], ["O", "4b", 0.1769, 0.1722, 0.1771], ["O", "4b", 0.4503, 0.3291, 0.4538], ["O", "4b", 0.4521, 0.1696, 0.951]], "relaxed_in": "r²SCAN", "starting_structure": "a guess, made by putting other elements into another crystal's structure, with its cell estimated from like compounds, by learned potentials and a fit to DFT's volumes"}, "values": {"refractive_index_at_long_wavelengths": 1.74, "electronic_permittivity": 3.04, "refractive_index_at_589_nm": 1.76, "refractive_index_at_589_nm_by_polarisation": {"at 41° from c": 1.73, "along b": 1.74, "at 49° from a": 1.8}, "birefringence_at_long_wavelengths": 0.069, "birefringence_at_589_nm": 0.071, "abbe_number": 75, "onset_of_direct_absorption_at_1_per_μm_eV": 6.96, "onset_above_band_gap_eV": 0.04, "onset_of_direct_absorption_at_10_per_μm_eV": 7.22, "direct_absorption_at_589_nm_per_μm": 0, "efficiency_of_an_ideal_solar_cell_0.5_μm_thick_by_direct_absorption_percent": 0.0}, "ground_state": {"method": "r²SCAN", "program": "dft", "energy_above_hull_meV_per_atom": 20, "magnetic_order": "ferrimagnetic", "kind_of_order_is_decided_in_this_method": false}, "notes_on_the_results": {"notes": ["Every transition is moved up by 2.30 eV, which makes the least direct gap 6.94 eV, as in HSE06. That is also its band gap, to within 0.02 eV. The calculated cell is nearly 2 copies of a smaller one, whose bands it folds together, so the least direct gap here may be an indirect gap of that smaller cell.", "The transition across r²SCAN's least direct gap, at the zone-boundary point k = (1, 0, 0) in this cell's folded zone, is forbidden or nearly so: its Kane energy 2|p|²/m is under 0.01 eV. The first transition at that point whose mean Kane energy is 1 eV or more lies 2.51 eV higher.", "The polarisations' onsets lie close together: their spread, from where one reaches 1 per μm to where all do, is 0.02 eV.", "Up to 14 eV, the mean ε₂, smoothed by 0.1 eV, has peaks of 0.59 at 7.3 eV, 1.9 at 9.0 eV, 3.1 at 10.1 eV and 3.7 at 13.0 eV.", "In a magnet one shift for all transitions is crude, and those within an ion's own shell, which colour many such crystals, are missing. If p, d or f levels of Cm form a band edge, spin–orbit coupling mixes them, which can brighten a weak or forbidden transition, though not one that parity forbids. r²SCAN misplaces the f levels of La and Cm, so the transitions from or to them are unreliable.", "The remaining notes are on the crystal's structure and ground state.", "The magnetic order is undecided, since the lowest states are too close to rank with confidence."]}, "run_times": {"this_property": ["HSE06 single point with band energies (24 atoms, 18 k-points, bands at 5 k-points, spin-polarised): 5.2 min on 16 vCPUs (Intel Xeon).", "r²SCAN single point with independent-particle optics, 2 runs (24 atoms, 128 k-points, spin-polarised): 2.4 min (1 k-point for the optics, 93 empty bands) and 27 min (118 empty bands, k·p interpolation between the k-points) on 16 vCPUs (Intel Xeon).", "Together these used 9.3 vCPU-hours."]}}